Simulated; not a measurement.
{"formula": "HfO2", "space_group": "Pca2_1", "property": "point defect", "of": {"defect": "Yb on Hf's site"}, "method": {"name": "r²SCAN supercell at one k-point, searched from several starting structures in PBEsol, corrected for its size, and set against HSE06's band edges", "program": "VASP 6.6.1, with our DFT code for the band edges and the permittivity, and pydefect 0.10.1 for the correction", "known_error": "Levels of a 4f shell weren't checked against measurement, but in r²SCAN Eu's lay 1.1 and 2.9 eV nearer the valence band, in two crystals, than an empirical model of spectra puts them; formation energies were 0.5 eV off for Schottky and Frenkel pairs, nearly all in halides, and a like calculation of neutral oxygen vacancies was 0.8 eV off."}, "notes": ["Charges from +4 to −2 were calculated, in a supercell of 96 atoms whose images lie 10.5 Å apart. There, at one mean-value k-point, away from Γ, VASP relaxed 76 defect structures with PBEsol, and then, with r²SCAN, the best at each charge that the defect held. A relaxation stops, often at its first step in the second functional, once it is predicted to gain under 4 meV more in the first or 8 meV in the second, and that gain is counted. One that runs out of steps may have up to 50 meV left. The size correction (after Kumagai and Oba) uses a static permittivity of 19 to 24 by axis.", "The band edges are HSE06's, by our DFT code, 6.1 eV apart. Aligned by the mean electrostatic potential, HSE06's valence-band top lies 0.71 eV below r²SCAN's, and its conduction-band bottom 0.47 eV above r²SCAN's, whose gap is 4.90 eV with the supercell's settings. These values leave out spin–orbit coupling, which narrows the ground state's gap by 0.05 eV. Unless it is said below, a deep level stays put while those edges move, so its depth changes by that edge's shift.", "Each charge's spin was chosen in PBEsol, at a k-point that splits degenerate levels, so a higher one may be the true one. Only the nearest neighbours are listed, so longer bonds may be left out.", "The remaining notes are on the crystal's structure and ground state.", "The gap in r²SCAN is typically 20 to 30% too narrow, by our tests."], "caution": "Some of these results are doubtful; see the notes after them.", "structure": {"cell": {"a": 5.247, "b": 5.031, "c": 5.06}, "sites": [["Hf", "4a", 0.0325, 0.233, 0], ["O", "4a", 0.133, 0.43, 0.3602], ["O", "4a", 0.2321, 0.9611, 0.7499]], "relaxed_in": "r²SCAN", "starting_structure": "a calculated one from the Materials Project"}, "values": {"stable_charges": null, "transition_levels": null}, "ground_state": {"method": "r²SCAN", "program": "our DFT code", "energy_above_hull_meV_per_atom": 20, "magnetic_order": "none"}, "notes_on_the_results": {"notes": ["The defect's levels aren't settled, since at a charge of +2 and 0 a run didn't finish or didn't settle.", "The study goes on without counting those runs of the defect, so none of the numbers below is settled. That leaves no calculated state at a charge of +2, though one there may be stable. It may lie far lower, so any formation energy below may be far too high, and any charge beyond those that were calculated is a guess. As the Fermi level rises through the gap, the defect's charge goes from +1 to 0, then −1, then −2. (+1/0) lies 0.31 eV above the valence-band top and 5.77 eV below the conduction-band bottom. (0/−1) lies 0.88 eV above the valence-band top and 5.20 eV below the conduction-band bottom. (−1/−2) lies 4.48 eV above the valence-band top and 1.61 eV below the conduction-band bottom.", "At a charge of −2, it has 7 O at 2.20 to 2.39 Å, where Hf had 7 O at 2.03 to 2.24 Å. At a charge of −1, with one unpaired electron and 93% of the atoms' spin on one Yb, it has 7 O at 2.14 to 2.37 Å, where Hf had 7 O at 2.03 to 2.24 Å. At a charge of 0, with two unpaired electrons and 52% of the atoms' spin on one Yb, it has 7 O at 2.12 to 2.36 Å, where Hf had 7 O at 2.03 to 2.24 Å. At a charge of +1, with one unpaired electron and 94% of the atoms' spin on one Yb, it has 7 O at 2.09 to 2.32 Å, where Hf had 7 O at 2.03 to 2.24 Å, and lies 0.3 Å off the site, and one O atom has moved 0.9 Å off its site.", "Formation energy, not settled: −0.24 eV with the Fermi level in mid-gap (1.60 eV at the valence-band top and −4.89 eV at the conduction-band bottom), under the conditions of growth that favour the defect most, with chemical potentials, counted from the elements at 0 K, of −7.33 eV for Yb and −9.14 eV for Hf, in equilibrium with O₂ gas at 1000 K and 1 bar and solid Yb₂Hf₄O₁₁ (structure by analogy). Where the energy is below zero, the defect would form until it had moved the Fermi level.", "At a charge of −2 the defect can capture a hole from the valence-band top, which frees 4.48 eV. Its luminescence isn't settled, since its levels aren't, so these numbers are only for information. The atoms then move, by 1.2 amu^½ Å in mass-weighted distance, and give 0.71 eV to phonons, so the emission peaks at 3.77 eV. Of that relaxation, 0.30 eV is the correction for the cell's size, mostly for the ions' polarisation beyond it. The motion and its forces are only those within the cell. By the forces that set off that motion, the phonons' mean energy is 72 meV, and so the Huang–Rhys factor is 9.9. That makes the band 0.53 eV wide at half its height in the cold, and 0.56 eV at 300 K. The two states' parabolas cross 5.0 eV up, which is the classical barrier to capture without light. Any error in HSE06's gap passes into these energies.", "At a charge of +4, +2 and 0 at least one starting structure didn't settle, or rearranged the whole cell, and is left out. Where Yb has a partly filled d or f shell, its levels are less sure, since r²SCAN misplaces such a shell. Spin–orbit coupling is left out, though it is strong in the f shell of Yb. (+1/0) lies inside r²SCAN's own valence band, and is in the gap only if it really stays put while that edge moves to HSE06's.", "The remaining notes are on the crystal's structure and ground state.", "The crystal lies 20 meV per atom above another structure of this formula, a measured one (COD 1528988) in space group P2_1/c."]}, "run_times": {"this_property": ["Our DFT code, r²SCAN single point (12 atoms, 96 k-points): 13 s on 4 vCPUs (AMD EPYC).", "Our DFT code, HSE06 single point with band energies (12 atoms, 36 k-points, bands at 10 k-points): 60 s on 16 vCPUs (AMD EPYC).", "Our DFT code, r²SCAN single point with band energies (12 atoms, 128 k-points, bands at 4 k-points): 17 s on 4 vCPUs (AMD EPYC).", "Our DFT code, r²SCAN DFPT Γ-point phonons, permittivity and Born charges with their ground state (12 atoms, 96 k-points, further k-points of its own for the field's response): 32 s on 16 vCPUs (AMD EPYC).", "pydefect, finite-size charge corrections, 52 runs: 2 to 3 s each on 4 vCPUs, summing to 2.0 min.", "Its runs, timed or not, include those on the perfect crystal, and any on an element, but not those behind its hull of competing phases."]}}